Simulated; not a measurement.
{"formula": "RbLiAg2Cl4", "space_group": "I222", "property": "relaxed structure and formation energy", "method": {"name": "r²SCAN+rVV10", "program": "dft", "known_error": "On compounds with a large volume per atom in our tests, it missed measured formation enthalpies by 0.06 eV per atom and volumes by 1.7% on average. Its competing phases and elements may have used any of our builds. Put on one zero, their energies agreed within 0.13 meV per atom in nine of ten, but about one magnetic run in fifty ended in another state."}, "notes": ["A learned potential took the relaxation's first steps, and DFT finished it. No distortion of lower symmetry was looked for, except any that an order of spins or orbitals brings, so the crystal may be unstable against one.", "The hull is built from a list of measured and predicted phases of these elements, in the same method. Most of those were relaxed by a learned potential and then loosely by DFT, which in a few left the potential's cell as it was.", "In our tests the cohesive energies of 22 transition metals missed by 0.4 eV per atom on average, and a compound carries its elements' errors in proportion.", "The formation energy is relative to bcc Rb, bcc Li, fcc Ag and Cl₂ molecules.", "Our list of phases has no other structure of this formula, so none was compared.", "r²SCAN+rVV10 puts Cu's and Ag's filled d levels too high, so such a compound's gap is typically 1 to 2 eV too narrow, and can close."], "values": {"formation_energy_eV_per_atom": -1.42, "energy_above_hull_meV_per_atom": 22, "cohesive_energy_eV_per_atom": 3.17, "band_gap_eV": 2.01, "gap_is_direct": false, "least_direct_gap_eV": 3.03, "density_g_per_cm3": 3.83, "volume_Å3_per_atom": 24.35, "magnetic_order": "none", "dimensions_of_bonding": 3, "is_polar": false, "nearest_neighbours_Å": {"Li–Cl": 2.35, "Ag–Cl": 2.47, "Rb–Cl": 3.25}, "neighbours": {"Rb": "8 Cl (4 at 3.25 and 4 at 3.33 Å) [RbCl₈ triangular dodecahedron]", "Li": "4 Cl at 2.35 Å [LiCl₄ tetrahedron, angles 107 to 114°]", "Ag": "4 Cl (2 at 2.47 and 2 at 2.88 Å, the nearest two 171° apart) and 1 Ag at 2.93 Å [AgCl₄, with angles of 90, 94, 130 and 171°]", "Cl": "1 Li at 2.35 Å, 2 Ag at 2.47 and 2.88 Å and 2 Rb at 3.25 and 3.33 Å"}, "shortest_distances_of_other_pairs_Å": {"Li–Ag": 3.71, "Rb–Ag": 3.89, "Rb–Li": 3.97}, "lowest_mixture_of_other_formulas": [{"formula": "AgCl", "space_group": "Fm-3m", "share_of_atoms": 0.375, "formation_energy_eV_per_atom": -0.673, "structure_is_from": "the Materials Project"}, {"formula": "Rb2AgCl3", "space_group": "Pnma", "share_of_atoms": 0.375, "formation_energy_eV_per_atom": -1.755, "structure_is_from": "the Materials Project"}, {"formula": "LiCl", "space_group": "Fm-3m", "share_of_atoms": 0.25, "formation_energy_eV_per_atom": -2.126, "structure_is_from": "the Materials Project"}], "energy_above_that_mixture_meV_per_atom": 22}, "structure": {"cell": {"a": 6.816, "b": 7.202, "c": 7.938}, "sites": [["Rb", "2a", 0, 0, 0], ["Li", "2c", 0, 0, 0.5], ["Ag", "4j", 0, 0.5, 0.1846], ["Cl", "8k", 0.2031, 0.194, 0.3388]], "relaxed_in": "r²SCAN+rVV10", "before_relaxation": {"source": "a calculated one from the Alexandria database", "space_group": "I222", "cell": {"a": 6.84, "b": 7.537, "c": 8.501}, "sites": [["Rb", "2a", 0, 0, 0], ["Li", "2c", 0, 0, 0.5], ["Ag", "4j", 0, 0.5, 0.1757], ["Cl", "8k", 0.2064, 0.1819, 0.3384]]}}, "notes_on_the_results": {"notes": ["Through its 4 Cl, Li shares corners with 8 Ag. Through its 4 Cl, Ag shares corners with 4 Li and 4 Ag (Ag–Cl–Ag 143°). That count leaves out Rb.", "The relaxed crystal is itself among the listed phases, one from Alexandria.", "No moments survive from a start with parallel spins.", "The band gap is indirect, from the zone-boundary point k = (0, 0, 1) to Γ. The least direct gap lies at a point near k = (0, 0, 0.33). Here k is in the reciprocal axes of the conventional cell."]}, "run_times": {"relaxation_and_ground_state": ["The learned potential PET-MAD, first guess at the structure, which DFT may not use (8 atoms): 10 s on 4 vCPUs (AMD EPYC).", "r²SCAN+rVV10 single point, 2 runs (8 atoms): 14 s (45 k-points, spin-polarised) and 24 s (192 k-points) on 4 vCPUs.", "r²SCAN+rVV10 relaxation (8 atoms, 45 k-points, 6 steps): 9 s on 4 vCPUs (Intel Xeon 6975P-C).", "r²SCAN+rVV10 single point with band energies, 2 runs (8 atoms, 4×4×4 k-mesh): 10 s (bands at 70 k-points) and 11 s (bands at 15 k-points) on 4 vCPUs (Intel Xeon 6975P-C).", "Together these used 5.2 vCPU-minutes."]}}